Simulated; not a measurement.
{"material": "amorphous Ti₀.₈Zr₀.₂O₂ on Si₃Ge", "family": "amorphous insulators on silicon, germanium and other cubic channels", "design": {"channel": "Si3Ge", "host": "Ti", "guest": "Zr", "share": 0.2, "nitrogen": 0}, "what": "one periodic stack of amorphous Ti₀.₈Zr₀.₂O₂ and Si₃Ge(001), with two interfaces", "formula": "Ti32Zr8Ge24O96Si64", "method": "A stack is periodic, with two abrupt interfaces on Si₃Ge(001), and has no native oxide, interlayer, hydrogen or fixed charge. The insulator has just enough extra anions to take the electrons of the faces' cut bonds. The channel is an unstrained, ordered cell of eight atoms, and not a random alloy. The insulator was melted and quenched between the faces by the learned potential PET-MAD, with every mass set to 25 u, under restraints that keep the channel whole, its back bonds free of anions, the anions apart and the film unpolarised. Then r²SCAN relaxed it for up to about eight steps at one k-point, with the channel's inner planes held, and lined up the two sides by the potentials at their atoms. The insulator's edges are medians over 6 cells of the glass alone, which PET-MAD quenched and r²SCAN relaxed. They are from PBE0 with 1/ε∞ of exact exchange, in one snapshot of PET-MAD's zero-point and 300 K vibrations. The channel's edges are HSE06's at r²SCAN's lattice, with the valence edge raised as spin–orbit coupling raises r²SCAN's. The code is our DFT code, but for the channel's lattice and spin–orbit shift and the glass's ε∞, which are VASP's.", "check_against_measurements": {"summary": "This method failed its check, against internal photoemission from one group on 12 channels and photoemission from seven groups on silicon. Between channels, a change in the insulator's conduction edge over the channel's valence edge was 0.68 eV off (root mean square), where 0.5 was allowed and predicting no change gives 0.70. A change of insulator was 0.69 eV off for electrons, against 0.64, and 0.87 for holes, against 0.92. Without silica, both were about twice as far off as predicting no change. Against internal photoemission, the conduction edges of insulators other than silica lay 0.5 eV too low on silicon, on average, and 0.5 eV too high on germanium. Barriers for holes were 0.7 eV too high on average, and Al₂O₃'s and HfO₂'s on silicon 0.9 to 2.3 eV too high. Nine of the alloy channels weren't compared, SiGe among them. The channel's gap, which the barrier for electrons subtracts, is unchecked, as are the density, the permittivity and the bonds.", "properties": {}}, "caveats": ["The potential feels no long-range field, and it sets where the ions near the interface end up, and so the interface's dipole. Melting eight pairs again in r²SCAN moved their mean barriers by up to 0.7 eV, and the standard errors leave that out.", "A stack has a gap if r²SCAN gives it over 0.3 eV at its one k-point. The others are averaged in, and the mean is unsound if they are the majority.", "By our own rule, a cell is partly crystallised if its cations' strongest Bragg peak is over half a perfect crystal's. Glassy ones have 0.15 to 0.4 of it, and some lie between.", "The hybrid's gaps of these glasses can miss those of real films by about 2 eV either way. Silica's is 9.9 eV against a measured 8.9 (Afanas'ev and Stesmans, 2000)."], "against_photoemission": "This very pair wasn't compared. In the check's TiO₂ on Si, the barrier for holes is 1.13 eV above one group's measured value. This design may miss by another amount.", "this_stack": {"electron_barrier_ev": 0.242, "hole_barrier_ev": 3.621, "r2scan_gap_at_one_k_point_ev": 0.179}, "mean_of_all_stacks": {"electron_barrier_ev": 0.273, "hole_barrier_ev": 3.592, "percent_with_a_gap": 50.0}, "partly_crystallised": false, "strongest_bragg_peak_of_the_cations": 0.262, "mean_atom_of_the_channel_faces": {"bonds_to_insulator_anions": 2.062, "bonds_to_insulator_cations": 0.0, "bonds_along_the_face": 0.0, "share_with_under_four_bonds": 0.0}, "largest_force_left_ev_angstrom": 0.121, "quench_ps": 14.4, "structure_from_learned_potential": {"lattice_angstrom": [[10.99, 0.0, 0.0], [0.0, 10.99, 0.0], [0.0, 0.0, 31.774]], "sites_fractional": [["Si", 0.0188, 0.0323, 0.4296], ["Si", 0.231, 0.2282, 0.4327], ["Si", 0.9707, 0.4775, 0.4359], ["Si", 0.2743, 0.7768, 0.4282], ["Si", 0.4752, 0.9823, 0.4309], ["Si", 0.7719, 0.2636, 0.4379], ["Si", 0.5234, 0.5298, 0.435], ["Si", 0.7298, 0.7352, 0.4362], ["Ge", 0.1212, 0.3764, 0.3925], ["Si", 0.3753, 0.1287, 0.389], ["Ge", 0.1198, 0.8771, 0.3893], ["Si", 0.3837, 0.6306, 0.3893], ["Ge", 0.6256, 0.3737, 0.3944], ["Si", 0.8766, 0.1371, 0.3885], ["Ge", 0.624, 0.8739, 0.3909], ["Si", 0.8722, 0.6263, 0.3926], ["Si", 0.0022, 0.2541, 0.3452], ["Ge", 0.2505, 0.0021, 0.3452], ["Si", 0.9966, 0.7471, 0.3473], ["Ge", 0.2518, 0.5024, 0.3479], ["Si", 0.502, 0.2527, 0.3475], ["Ge", 0.7521, 0.0029, 0.3473], ["Si", 0.5025, 0.752, 0.345], ["Ge", 0.7494, 0.4997, 0.3473], ["Si", 0.1236, 0.1264, 0.3026], ["Si", 0.3764, 0.3736, 0.3026], ["Si", 0.1236, 0.6264, 0.3026], ["Si", 0.3764, 0.8736, 0.3026], ["Si", 0.6236, 0.1264, 0.3026], ["Si", 0.8764, 0.3736, 0.3026], ["Si", 0.6236, 0.6264, 0.3026], ["Si", 0.8764, 0.8736, 0.3026], ["Si", 0.9986, 0.0014, 0.2604], ["Si", 0.2514, 0.2486, 0.2604], ["Si", 0.9986, 0.5014, 0.2604], ["Si", 0.2514, 0.7486, 0.2604], ["Si", 0.4986, 0.0014, 0.2604], ["Si", 0.7514, 0.2486, 0.2604], ["Si", 0.4986, 0.5014, 0.2604], ["Si", 0.7514, 0.7486, 0.2604], ["Ge", 0.1236, 0.3736, 0.2171], ["Si", 0.3764, 0.1264, 0.2171], ["Ge", 0.1236, 0.8736, 0.2171], ["Si", 0.3764, 0.6264, 0.2171], ["Ge", 0.6236, 0.3736, 0.2171], ["Si", 0.8764, 0.1264, 0.2171], ["Ge", 0.6236, 0.8736, 0.2171], ["Si", 0.8764, 0.6264, 0.2171], ["Si", 0.9986, 0.2486, 0.1729], ["Ge", 0.2514, 0.0014, 0.1729], ["Si", 0.9986, 0.7486, 0.1729], ["Ge", 0.2514, 0.5014, 0.1729], ["Si", 0.4986, 0.2486, 0.1729], ["Ge", 0.7514, 0.0014, 0.1729], ["Si", 0.4986, 0.7486, 0.1729], ["Ge", 0.7514, 0.5014, 0.1729], ["Si", 0.1236, 0.1264, 0.1297], ["Si", 0.3764, 0.3736, 0.1297], ["Si", 0.1236, 0.6264, 0.1297], ["Si", 0.3764, 0.8736, 0.1297], ["Si", 0.6236, 0.1264, 0.1297], ["Si", 0.8764, 0.3736, 0.1297], ["Si", 0.6236, 0.6264, 0.1297], ["Si", 0.8764, 0.8736, 0.1297], ["Si", 0.0009, 0.0036, 0.0864], ["Si", 0.2488, 0.2496, 0.0869], ["Si", 0.0028, 0.5025, 0.0866], ["Si", 0.2556, 0.7434, 0.0873], ["Si", 0.5064, 0.9963, 0.0857], ["Si", 0.7558, 0.2431, 0.0882], ["Si", 0.5013, 0.5014, 0.0861], ["Si", 0.7503, 0.7493, 0.086], ["Ge", 0.1119, 0.3626, 0.0421], ["Si", 0.3809, 0.1265, 0.0462], ["Ge", 0.1295, 0.871, 0.0467], ["Si", 0.3778, 0.6251, 0.0409], ["Ge", 0.6306, 0.3663, 0.0466], ["Si", 0.883, 0.133, 0.0416], ["Ge", 0.6254, 0.8657, 0.038], ["Si", 0.8841, 0.6343, 0.0438], ["Si", 0.9645, 0.2616, 0.9859], ["Ge", 0.2765, 0.978, 0.0034], ["Si", 0.9922, 0.7764, 0.0009], ["Ge", 0.2642, 0.4755, 0.9975], ["Si", 0.4836, 0.2673, 0.0041], ["Ge", 0.7771, 0.9841, 0.9952], ["Si", 0.4765, 0.7615, 0.9939], ["Ge", 0.7786, 0.4789, 0.0054], ["Ti", 0.0978, 0.667, 0.5057], ["Zr", 0.1834, 0.5259, 0.7812], ["Ti", 0.3114, 0.1825, 0.7769], ["O", 0.8859, 0.3933, 0.7395], ["Ti", 0.656, 0.2419, 0.6446], ["O", 0.2212, 0.6662, 0.7194], ["O", 0.3365, 0.2601, 0.5779], ["O", 0.2894, 0.1492, 0.7201], ["O", 0.0306, 0.9135, 0.7159], ["O", 0.8078, 0.5414, 0.8035], ["O", 0.5964, 0.4698, 0.8033], ["O", 0.9411, 0.9579, 0.5682], ["O", 0.6668, 0.6506, 0.6409], ["Ti", 0.1844, 0.1603, 0.9248], ["Ti", 0.6082, 0.1072, 0.5174], ["Ti", 0.2043, 0.9287, 0.8386], ["Ti", 0.909, 0.4155, 0.6801], ["O", 0.2129, 0.7208, 0.4709], ["O", 0.7918, 0.3137, 0.6606], ["O", 0.8124, 0.871, 0.7916], ["Zr", 0.9003, 0.4624, 0.8563], ["O", 0.084, 0.9295, 0.8033], ["Ti", 0.6737, 0.6179, 0.8317], ["O", 0.9456, 0.8233, 0.8893], ["Ti", 0.4974, 0.0363, 0.8233], ["O", 0.1361, 0.3106, 0.8831], ["O", 0.9457, 0.7768, 0.6241], ["O", 0.7466, 0.0044, 0.5345], ["Ti", 0.7996, 0.0127, 0.5988], ["O", 0.462, 0.7858, 0.5736], ["O", 0.6667, 0.0726, 0.8047], ["O", 0.4996, 0.8795, 0.8282], ["O", 0.1189, 0.078, 0.8741], ["O", 0.725, 0.1884, 0.4773], ["Ti", 0.2744, 0.4062, 0.8951], ["Ti", 0.8283, 0.0294, 0.8064], ["Zr", 0.4302, 0.0099, 0.6975], ["O", 0.1297, 0.1233, 0.4428], ["O", 0.732, 0.5341, 0.8789], ["O", 0.6807, 0.2777, 0.7586], ["O", 0.2975, 0.8867, 0.7161], ["O", 0.9544, 0.9934, 0.4736], ["Ti", 0.7919, 0.8658, 0.9001], ["O", 0.5016, 0.1064, 0.8748], ["O", 0.0467, 0.377, 0.6559], ["O", 0.1533, 0.2128, 0.7972], ["O", 0.5222, 0.7023, 0.9498], ["O", 0.5879, 0.1462, 0.6883], ["Ti", 0.6989, 0.8326, 0.7507], ["O", 0.6856, 0.9006, 0.6125], ["O", 0.3815, 0.328, 0.7905], ["O", 0.4566, 0.4781, 0.4764], ["O", 0.6087, 0.7153, 0.781], ["Ti", 0.8189, 0.7144, 0.6554], ["Zr", 0.3959, 0.3529, 0.5177], ["O", 0.887, 0.1828, 0.9504], ["O", 0.8279, 0.0258, 0.8649], ["O", 0.7079, 0.1557, 0.5999], ["O", 0.4486, 0.3912, 0.8778], ["O", 0.2391, 0.7501, 0.632], ["O", 0.6743, 0.2596, 0.8973], ["O", 0.1904, 0.8095, 0.8794], ["O", 0.4568, 0.8633, 0.6578], ["O", 0.7852, 0.8016, 0.4775], ["Zr", 0.1729, 0.2682, 0.6831], ["O", 0.371, 0.8811, 0.4431], ["O", 0.2883, 0.8141, 0.8], ["O", 0.5853, 0.9372, 0.7305], ["O", 0.0121, 0.574, 0.8827], ["O", 0.3264, 0.2445, 0.9177], ["Zr", 0.1431, 0.8126, 0.7538], ["Zr", 0.0793, 0.8329, 0.5864], ["O", 0.1724, 0.6738, 0.5575], ["O", 0.8711, 0.3732, 0.4493], ["O", 0.2256, 0.0279, 0.9534], ["Ti", 0.6438, 0.1251, 0.7451], ["O", 0.0618, 0.7165, 0.9607], ["O", 0.8034, 0.0535, 0.7388], ["O", 0.6526, 0.4924, 0.7133], ["O", 0.2809, 0.2766, 0.4775], ["O", 0.7691, 0.7546, 0.9444], ["O", 0.4745, 0.1058, 0.7646], ["Ti", 0.5175, 0.9179, 0.603], ["O", 0.882, 0.0365, 0.6495], ["O", 0.4107, 0.067, 0.6347], ["O", 0.3215, 0.0565, 0.8196], ["O", 0.0245, 0.4054, 0.8108], ["O", 0.3672, 0.5816, 0.7825], ["O", 0.0256, 0.5375, 0.4793], ["O", 0.3803, 0.8677, 0.983], ["Ti", 0.4436, 0.7306, 0.8049], ["O", 0.997, 0.7838, 0.5244], ["O", 0.4126, 0.565, 0.6356], ["Ti", 0.9376, 0.04, 0.7026], ["O", 0.2073, 0.9646, 0.5792], ["O", 0.4741, 0.67, 0.7042], ["Ti", 0.0668, 0.7223, 0.9031], ["O", 0.628, 0.6308, 0.4484], ["Ti", 0.3961, 0.3907, 0.6146], ["O", 0.6952, 0.7605, 0.8693], ["Ti", 0.0539, 0.2108, 0.8465], ["O", 0.5129, 0.0292, 0.5603], ["Ti", 0.2826, 0.1033, 0.6003], ["Ti", 0.7989, 0.1599, 0.9045], ["O", 0.3155, 0.3567, 0.6605], ["Ti", 0.7168, 0.4373, 0.7606], ["O", 0.3933, 0.3765, 0.9906], ["Ti", 0.4331, 0.4603, 0.8215], ["O", 0.363, 0.4876, 0.5627], ["O", 0.9009, 0.3952, 0.9812], ["O", 0.9332, 0.1696, 0.7993], ["O", 0.0781, 0.6631, 0.7842], ["O", 0.7866, 0.7834, 0.7062], ["Ti", 0.5085, 0.2413, 0.9061], ["O", 0.0994, 0.2422, 0.9648], ["O", 0.2595, 0.4863, 0.843], ["O", 0.0194, 0.1859, 0.7154], ["O", 0.9026, 0.2773, 0.8717], ["O", 0.2459, 0.4995, 0.9407], ["O", 0.5289, 0.0362, 0.474], ["Zr", 0.3415, 0.6639, 0.5875], ["Ti", 0.8706, 0.912, 0.5122], ["Ti", 0.3293, 0.7442, 0.6843], ["O", 0.5553, 0.3724, 0.6316], ["O", 0.1701, 0.1442, 0.637], ["O", 0.4958, 0.6316, 0.8471], ["Ti", 0.0102, 0.2943, 0.7644], ["O", 0.5405, 0.2585, 0.5249], ["O", 0.143, 0.3854, 0.739], ["O", 0.7433, 0.0026, 0.938], ["O", 0.6942, 0.5222, 0.9606], ["O", 0.8887, 0.5731, 0.6689], ["Ti", 0.5577, 0.5696, 0.6715], ["O", 0.9129, 0.8942, 0.9869], ["O", 0.5351, 0.2028, 0.962], ["Ti", 0.6646, 0.645, 0.9258]]}, "structure_after_r2scan": {"lattice_angstrom": [[10.99, 0.0, 0.0], [0.0, 10.99, 0.0], [0.0, 0.0, 31.774]], "sites_fractional": [["Si", 0.0179, 0.0268, 0.4276], ["Si", 0.2255, 0.2222, 0.4307], ["Si", 0.9669, 0.4709, 0.4348], ["Si", 0.2727, 0.7744, 0.4279], ["Si", 0.4726, 0.9772, 0.4322], ["Si", 0.7693, 0.2607, 0.4361], ["Si", 0.521, 0.5247, 0.4345], ["Si", 0.7269, 0.7263, 0.4347], ["Ge", 0.1187, 0.3731, 0.392], ["Si", 0.3752, 0.125, 0.3898], ["Ge", 0.1193, 0.8727, 0.3886], ["Si", 0.3813, 0.6274, 0.3898], ["Ge", 0.6218, 0.3704, 0.3941], ["Si", 0.8743, 0.1324, 0.3883], ["Ge", 0.622, 0.8714, 0.3918], ["Si", 0.8715, 0.6219, 0.3924], ["Si", 0.9994, 0.2514, 0.3448], ["Ge", 0.2503, 0.0006, 0.345], ["Si", 0.9948, 0.7443, 0.3466], ["Ge", 0.25, 0.5008, 0.3475], ["Si", 0.4996, 0.2496, 0.347], ["Ge", 0.7496, 1.0, 0.3468], ["Si", 0.5005, 0.75, 0.3451], ["Ge", 0.7478, 0.4971, 0.3468], ["Si", 0.1236, 0.1264, 0.3026], ["Si", 0.3764, 0.3736, 0.3026], ["Si", 0.1236, 0.6264, 0.3026], ["Si", 0.3764, 0.8736, 0.3026], ["Si", 0.6236, 0.1264, 0.3026], ["Si", 0.8764, 0.3736, 0.3026], ["Si", 0.6236, 0.6264, 0.3026], ["Si", 0.8764, 0.8736, 0.3026], ["Si", 0.9986, 0.0014, 0.2604], ["Si", 0.2514, 0.2486, 0.2604], ["Si", 0.9986, 0.5014, 0.2604], ["Si", 0.2514, 0.7486, 0.2604], ["Si", 0.4986, 0.0014, 0.2604], ["Si", 0.7514, 0.2486, 0.2604], ["Si", 0.4986, 0.5014, 0.2604], ["Si", 0.7514, 0.7486, 0.2604], ["Ge", 0.1236, 0.3736, 0.2171], ["Si", 0.3764, 0.1264, 0.2171], ["Ge", 0.1236, 0.8736, 0.2171], ["Si", 0.3764, 0.6264, 0.2171], ["Ge", 0.6236, 0.3736, 0.2171], ["Si", 0.8764, 0.1264, 0.2171], ["Ge", 0.6236, 0.8736, 0.2171], ["Si", 0.8764, 0.6264, 0.2171], ["Si", 0.9986, 0.2486, 0.1729], ["Ge", 0.2514, 0.0014, 0.1729], ["Si", 0.9986, 0.7486, 0.1729], ["Ge", 0.2514, 0.5014, 0.1729], ["Si", 0.4986, 0.2486, 0.1729], ["Ge", 0.7514, 0.0014, 0.1729], ["Si", 0.4986, 0.7486, 0.1729], ["Ge", 0.7514, 0.5014, 0.1729], ["Si", 0.1236, 0.1264, 0.1297], ["Si", 0.3764, 0.3736, 0.1297], ["Si", 0.1236, 0.6264, 0.1297], ["Si", 0.3764, 0.8736, 0.1297], ["Si", 0.6236, 0.1264, 0.1297], ["Si", 0.8764, 0.3736, 0.1297], ["Si", 0.6236, 0.6264, 0.1297], ["Si", 0.8764, 0.8736, 0.1297], ["Si", 0.9999, 0.0039, 0.0863], ["Si", 0.2491, 0.25, 0.0877], ["Si", 0.0061, 0.4986, 0.0863], ["Si", 0.2523, 0.7458, 0.088], ["Si", 0.5045, 0.9967, 0.086], ["Si", 0.7515, 0.2461, 0.0881], ["Si", 0.5004, 0.5005, 0.0861], ["Si", 0.7489, 0.7511, 0.0868], ["Ge", 0.1078, 0.3508, 0.0411], ["Si", 0.3784, 0.1267, 0.0463], ["Ge", 0.127, 0.8714, 0.0456], ["Si", 0.3705, 0.6228, 0.0428], ["Ge", 0.6276, 0.3674, 0.0442], ["Si", 0.8755, 0.1315, 0.0427], ["Ge", 0.6193, 0.8632, 0.0387], ["Si", 0.8849, 0.6363, 0.0462], ["Si", 0.9371, 0.2627, 0.9885], ["Ge", 0.2742, 0.9793, 0.0035], ["Si", 0.9846, 0.777, 0.0014], ["Ge", 0.2594, 0.4708, 0.0016], ["Si", 0.4779, 0.2663, 0.0031], ["Ge", 0.7688, 0.9843, 0.9981], ["Si", 0.4674, 0.7587, 0.9974], ["Ge", 0.7792, 0.4877, 0.0075], ["Ti", 0.0931, 0.6585, 0.5042], ["Zr", 0.1469, 0.5167, 0.7886], ["Ti", 0.2752, 0.1945, 0.7749], ["O", 0.8513, 0.4076, 0.7388], ["Ti", 0.642, 0.2245, 0.6371], ["O", 0.1834, 0.6933, 0.7094], ["O", 0.3016, 0.2542, 0.573], ["O", 0.2485, 0.1709, 0.7191], ["O", 0.0014, 0.9233, 0.7166], ["O", 0.7731, 0.5454, 0.8045], ["O", 0.5609, 0.4744, 0.8021], ["O", 0.941, 0.956, 0.5665], ["O", 0.6188, 0.6963, 0.6411], ["Ti", 0.1608, 0.1511, 0.9239], ["Ti", 0.6167, 0.1054, 0.5155], ["Ti", 0.1748, 0.9326, 0.8361], ["Ti", 0.8554, 0.4388, 0.6788], ["O", 0.2068, 0.7161, 0.4699], ["O", 0.7545, 0.3208, 0.6589], ["O", 0.7736, 0.8854, 0.7909], ["Zr", 0.8616, 0.4657, 0.858], ["O", 0.0525, 0.9301, 0.8026], ["Ti", 0.6402, 0.6294, 0.8324], ["O", 0.9223, 0.8391, 0.89], ["Ti", 0.4643, 0.0433, 0.8191], ["O", 0.1138, 0.3129, 0.8833], ["O", 0.9435, 0.7826, 0.6271], ["O", 0.7454, 0.9931, 0.5322], ["Ti", 0.8037, 0.0099, 0.5941], ["O", 0.4606, 0.7601, 0.57], ["O", 0.6319, 0.0909, 0.8032], ["O", 0.4683, 0.886, 0.8229], ["O", 0.0954, 0.0807, 0.8723], ["O", 0.7189, 0.1883, 0.4773], ["Ti", 0.2511, 0.4073, 0.8988], ["Ti", 0.7913, 0.0437, 0.8075], ["Zr", 0.3977, 0.0349, 0.6944], ["O", 0.1261, 0.1175, 0.4432], ["O", 0.6908, 0.5356, 0.8782], ["O", 0.643, 0.2905, 0.753], ["O", 0.2681, 0.9093, 0.7125], ["O", 0.9521, 0.9825, 0.4713], ["Ti", 0.7679, 0.8767, 0.9003], ["O", 0.4637, 0.1058, 0.8721], ["O", 0.0024, 0.4036, 0.6622], ["O", 0.1178, 0.2174, 0.7969], ["O", 0.5107, 0.6893, 0.9542], ["O", 0.5703, 0.139, 0.6835], ["Ti", 0.6699, 0.8387, 0.7488], ["O", 0.7136, 0.8768, 0.6109], ["O", 0.3401, 0.3403, 0.792], ["O", 0.4588, 0.4672, 0.4763], ["O", 0.5808, 0.7171, 0.7785], ["Ti", 0.7909, 0.747, 0.6499], ["Zr", 0.3893, 0.3427, 0.5153], ["O", 0.8165, 0.2282, 0.9576], ["O", 0.7926, 0.0365, 0.8651], ["O", 0.7147, 0.1556, 0.5919], ["O", 0.4212, 0.3928, 0.8778], ["O", 0.2324, 0.7509, 0.6263], ["O", 0.6411, 0.2597, 0.8913], ["O", 0.1631, 0.8108, 0.8762], ["O", 0.4389, 0.8972, 0.6521], ["O", 0.783, 0.7905, 0.4769], ["Zr", 0.1327, 0.2851, 0.6799], ["O", 0.3676, 0.8776, 0.4451], ["O", 0.2591, 0.8213, 0.796], ["O", 0.5588, 0.9457, 0.7322], ["O", 0.9718, 0.5846, 0.8811], ["O", 0.3004, 0.2479, 0.9206], ["Zr", 0.1156, 0.8162, 0.7513], ["Zr", 0.0732, 0.8228, 0.5862], ["O", 0.1661, 0.6606, 0.5562], ["O", 0.8671, 0.3684, 0.4498], ["O", 0.2181, 0.0273, 0.9531], ["Ti", 0.6149, 0.1334, 0.742], ["O", 0.0449, 0.7209, 0.9584], ["O", 0.7744, 0.0678, 0.7381], ["O", 0.6298, 0.5151, 0.712], ["O", 0.274, 0.2729, 0.4756], ["O", 0.7455, 0.7701, 0.9443], ["O", 0.4416, 0.1212, 0.76], ["Ti", 0.5341, 0.8785, 0.6028], ["O", 0.8576, 0.0444, 0.6492], ["O", 0.3422, 0.1163, 0.6424], ["O", 0.2894, 0.0619, 0.8146], ["O", 0.9902, 0.408, 0.8135], ["O", 0.3276, 0.5863, 0.7825], ["O", 0.0226, 0.5287, 0.4789], ["O", 0.3778, 0.8684, 0.9832], ["Ti", 0.4122, 0.7337, 0.7996], ["O", 0.9919, 0.7752, 0.525], ["O", 0.4143, 0.5507, 0.6337], ["Ti", 0.9083, 0.0477, 0.7026], ["O", 0.1851, 0.9667, 0.5836], ["O", 0.4372, 0.6969, 0.7041], ["Ti", 0.0383, 0.7295, 0.9014], ["O", 0.6259, 0.6237, 0.449], ["Ti", 0.3693, 0.3724, 0.6114], ["O", 0.6731, 0.7644, 0.8684], ["Ti", 0.0267, 0.2203, 0.8472], ["O", 0.5286, 0.0054, 0.5717], ["Ti", 0.2309, 0.1176, 0.6015], ["Ti", 0.7678, 0.173, 0.908], ["O", 0.2718, 0.3745, 0.6555], ["Ti", 0.6817, 0.4485, 0.76], ["O", 0.3911, 0.3788, 0.9898], ["Ti", 0.4018, 0.4682, 0.8231], ["O", 0.353, 0.474, 0.5614], ["O", 0.9124, 0.4099, 0.9883], ["O", 0.8967, 0.1819, 0.8002], ["O", 0.057, 0.6629, 0.7812], ["O", 0.7656, 0.7996, 0.7034], ["Ti", 0.4778, 0.2388, 0.9048], ["O", 0.0479, 0.2128, 0.9583], ["O", 0.2313, 0.497, 0.8479], ["O", 0.9875, 0.1938, 0.7161], ["O", 0.8776, 0.2817, 0.8754], ["O", 0.2264, 0.4958, 0.9448], ["O", 0.5269, 0.0263, 0.4769], ["Zr", 0.3359, 0.6481, 0.5852], ["Ti", 0.8696, 0.8995, 0.5094], ["Ti", 0.2989, 0.7698, 0.6807], ["O", 0.5242, 0.3271, 0.6207], ["O", 0.1048, 0.1726, 0.6317], ["O", 0.4628, 0.6416, 0.8444], ["Ti", 0.9732, 0.3013, 0.763], ["O", 0.5267, 0.2395, 0.5278], ["O", 0.1092, 0.3908, 0.7417], ["O", 0.7379, 0.0107, 0.9405], ["O", 0.7103, 0.5292, 0.959], ["O", 0.8249, 0.586, 0.6576], ["Ti", 0.5304, 0.5995, 0.6728], ["O", 0.9035, 0.8945, 0.9888], ["O", 0.5185, 0.1996, 0.9593], ["Ti", 0.6511, 0.6467, 0.9274]]}, "definitions": "The barrier for holes is the channel's valence edge less the insulator's, and that for electrons is the insulator's conduction edge less the channel's. By our own rule, the glass's valence edge passes over one filled level for every 20 anions, which in oxides usually puts it 0.2 to 0.7 eV under the highest, and with nitrogen can put it further. Its conduction edge passes over up to as many empty levels that are spread over fewer than ten atoms.", "run_times": ["r²SCAN and HSE06 on the channel's crystal in our DFT code (8 atoms): 120 s on 16 vCPUs (Intel Xeon).", "melt, quench and vibrations of the glass with PET-MAD, 6 runs (105 atoms): 916 to 2,461 s each on 4 vCPUs (AMD EPYC, Intel Xeon).", "r²SCAN relaxation of the glass in our DFT code, 6 runs (105 atoms): 199 to 940 s each on 16 vCPUs (AMD EPYC, Intel Xeon).", "levels of the glass in our DFT code, once with HSE06 and twice with dielectric-dependent PBE0, 6 runs (105 atoms): 274 to 733 s each on 16 vCPUs (AMD EPYC, Intel Xeon).", "melt and quench of the insulator on the channel with PET-MAD, 10 runs (224 atoms): 690 to 1,051 s each on 16 vCPUs (AMD EPYC, Intel Xeon).", "r²SCAN relaxation of the stack in our DFT code, 10 runs (224 atoms): 220 to 467 s each on 16 vCPUs (AMD EPYC, Intel Xeon)."]}